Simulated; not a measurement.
{"property": "adsorption energy", "adsorbate": "O3", "adsorbate_name": "ozone", "adsorbate_formula": "O3", "surface": "a free monolayer of MoSe₂", "series": ["Adsorption of oxidants on a free monolayer of MoSe₂, changing the oxidant", "Adsorption of O3 on layered materials, changing the material"], "definition": "The energy of the slab with one adsorbate, less those of the relaxed clean slab and the free adsorbate, so that a negative one means binding. It has no zero-point, thermal or spin–orbit term.", "method": "Plane-wave PAW DFT, with a dipole correction and Gaussian smearing of 0.01 eV, extrapolated to none. r²SCAN+rVV10 relaxed the slabs at a cutoff of 570 eV with a shifted 2×2 mesh. rev-vdW-DF2, RPBE-D3 and HSE06-D3 are self-consistent single points on those structures, at 510 eV. D3 is the dftd3 library's, with zero damping for RPBE and Becke–Johnson damping for HSE06. The free adsorbate is in a box, at Γ. The DFT code's cutoffs are the middle of a smooth edge, and its single points have its search for lower electronic states. The slab's runs have no spin, and that with the adsorbate was tested for a magnetic state. This state may have a partly filled band, so it and the clean slab also had single points with a shifted 4×4 mesh. Those move its energy in r²SCAN+rVV10 only by 0.00 eV, and the first mesh's values are kept.", "slab": "The sheet has the bulk crystal's lattice, and one atom is held so that it can't drift. Its cell has 32 Se and 16 Mo, and one adsorbate on one side, which is 0.66 per nm².", "search": "The learned potential PET-MAD with D3 proposed poses from 80 starts and 24 further moves. DFT took a few steps in 10 trials, and went on to relax 4. The search was for the whole molecule, and didn't look for its reactions, whose products may lie much lower. Starts were put in contact, so a barrier may lie between the gas and a structure here.", "known_errors": "Against 9 measured energies of hydrocarbons, N₂ and CO on graphite or graphene, r²SCAN+rVV10 passed our check. It missed them by 0.01 eV on average (3% of their mean), and changes between like cases by 0.02 eV (7%). The other methods' errors in the energies were 6% in rev-vdW-DF2 and 6% in RPBE-D3. No other layered crystal was checked, so this case counts as unchecked. In 76 adsorptions of molecules on silicon and, less often, its oxide and nitride, mostly weak ones, the mean differences from our values corrected to CCSD(T) were 8% (0.05 eV) for r²SCAN+rVV10, 10% for rev-vdW-DF2, 12% for ωB97M-V, 15% for RPBE-D3 and 17% for HSE06-D3. In 70 random cases, two searches that were at least as thorough as this one differed by over 0.05 eV in five (by up to 1.2 eV, or about 50%), and in a sixth only one of them found a minimum with the molecule whole. So a lower structure is missed in a few per cent or more. In 25 cases, 1.3 to 2 times the area moved the energy by 0.02 eV on average (1%), and 0.19 at most. In 27 cases on nine crystalline faces, a slab half as thick again moved it by 0.01 eV on average (1%) and 0.08 at most, but on rutile TiO₂(110) the thickness moved it by up to 0.3 eV (12%).", "doubts": ["Some of these results are doubtful; see the notes after them."], "adsorption_energy_eV": {"r²SCAN+rVV10": -0.33, "rev-vdW-DF2": -0.32, "RPBE-D3": -0.26, "HSE06-D3": -0.2}, "agreement": "The 4 functionals agree on the sign. They span 0.13 eV, or 39% of r²SCAN+rVV10's value.", "in_r²SCAN+rVV10": {"geometry": {"about": "A bond here is a distance within 0.4 Å of the sum of two covalent radii, or 0.3 Å with H.", "binding": "No atom of it is within bonding distance of the surface, and it has no ordinary hydrogen bond.", "pair_that_comes_nearest_to_a_bond_ang": {"adsorbate O to surface Se": 2.93}, "height_of_its_lowest_O_over_the_outermost_Se_ang": 2.63, "its_most_changed_bonds_free_and_adsorbed_ang": {"O–O": [[1.257, 1.274], [1.257, 1.272]]}, "largest_move_in_the_slab_but_for_H_ang": {"Se": 0.02}, "shortest_distance_to_its_periodic_images_ang": 11.12}, "parts_of_the_energy_eV": {"straining_the_slab": 0.0, "straining_the_adsorbate": 0.02, "joining_the_two_in_those_shapes": -0.35}, "rVV10's_term_within_the_whole_eV": -0.14, "bader_charges_e": {"net_on_the_adsorbate's_atoms": -0.18}, "dipole_of_the_free_adsorbate_debye": 0.65, "shift_of_the_vacuum_level_on_adsorption_eV": 0.14, "vibrations": {"about": "Harmonic and unscaled. The slab is fixed. Modes against the surface are rough, and those under 100 cm⁻¹ aren't listed.", "free_per_cm": [1244, 1152, 749], "adsorbed_per_cm": [1142, 1087, 733, 250], "change_of_zero_point_energy_on_adsorption_eV": 0.02}, "structure": {"about": "In Å, from the slab's nearest atom, with z along the outward normal.", "cell_ang": [[13.222, 0.0, 0.0], [-6.611, 11.45, 0.0], [0.0, 0.0, 20.0]], "adsorbate": ["O -1.26 -0.06 2.65", "O -0.22 0.45 3.19", "O 0.21 1.53 2.68"], "nearest_atoms_of_the_slab": ["Se 0.00 0.00 0.00", "Se 1.65 2.86 0.02", "Se -3.31 0.00 0.02", "Se -1.66 2.86 0.03", "Se -1.66 -2.86 0.02", "Se 3.30 0.00 0.02", "Mo -1.66 0.95 -1.63", "Mo 1.65 0.96 -1.64", "Se 1.65 -2.86 0.02", "Mo -0.01 -1.91 -1.64"]}}, "orbital_levels_from_the_vacuum_eV": {"about": "A thin slab's edges differ from a thick crystal's, and may be those of either face. An empty level within 1.2 eV of the vacuum is left out.", "r²SCAN+rVV10": {"clean_slab_over_the_whole_zone": {"highest_filled": -5.58, "lowest_empty": -4.02}, "free_adsorbate": {"highest_filled": -8.2, "lowest_empty": -6.0}, "with_the_adsorbate_on_the_mesh": {"highest_filled": -5.76, "lowest_empty": -5.51, "shares_of_those_on_the_adsorbate": [0.01, 0.89]}}, "HSE06": {"clean_slab_over_the_whole_zone": {"highest_filled": -5.73, "lowest_empty": -3.82}, "free_adsorbate": {"highest_filled": -9.38, "lowest_empty": -5.45}, "with_the_adsorbate_on_the_mesh": {"highest_filled": -5.82, "lowest_empty": -5.22, "shares_of_those_on_the_adsorbate": [0.0, 0.91]}}}, "notes_on_the_results": {"doubts": ["With the adsorbate the slab has little or no gap in r²SCAN+rVV10, so the energy may depend more than usual on the cell, the mesh and the functional."]}, "runs_below": "They are those on the slab with its adsorbate, and any that ran out of memory. The references' had like inputs, and are left out with their warnings. The first steps were stopped after six on purpose, which the DFT code can call a failure.", "run_times": ["search for poses with the learned potential PET-MAD-S 1.6.0 and D3 (51 atoms): 383 s on 16 vCPUs (AMD EPYC).", "r²SCAN+rVV10 first steps from several poses in the DFT code, 3 runs (51 atoms): 543 to 1,469 s each on 8 vCPUs (Intel Xeon).", "r²SCAN+rVV10 relaxation, 4 runs (51 atoms): 185 to 691 s each on 8 vCPUs (AMD EPYC, Intel Xeon).", "r²SCAN+rVV10 forces at displaced structures, for vibrations, in the DFT code (51 atoms): 3,882 s on 8 vCPUs (Intel Xeon).", "r²SCAN+rVV10 single point, 2 runs (51 atoms): 693 to 796 s each on 8 vCPUs (AMD EPYC).", "rev-vdW-DF2 and RPBE single points (51 atoms): 102 s on 8 vCPUs (Intel Xeon).", "run in the DFT code that needed more memory: 730 s on 8 vCPUs (Intel Xeon).", "HSE06 single point (51 atoms): 1,320 s on 16 vCPUs (Intel Xeon).", "r²SCAN+rVV10 single point (51 atoms): 119 s on 16 vCPUs (AMD EPYC)."]}